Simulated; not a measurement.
{"formula": "CuGaO2", "space_group": "P6_3/mmc", "property": "spin–orbit splittings at the band edges", "method": {"name": "r²SCAN with spin–orbit coupling", "program": "dft", "known_error": "In our tests on 11 semiconductors with no atom heavier than tellurium, r²SCAN's split-off energies were typically 5% under the measured ones (in Carrier and Wei, arXiv:cond-mat/0403409), while its gaps are usually too narrow, and its spin splittings have had only one test against measurement (Sakano et al., arXiv:1205.3005)."}, "notes": ["The bands, and so the gap, were made self-consistent with spin–orbit coupling, with no atom moved.", "The crystal has an inversion, which with time reversal keeps every level twofold, so no band's spins are split.", "The remaining notes are on the crystal's structure and ground state.", "r²SCAN puts Cu's and Ag's filled d levels too high, so such a compound's gap is typically 0.8 to 1.5 eV too narrow, and can close."], "values": {"r²SCAN_gap_without_the_coupling_eV": 1.31, "r²SCAN_gap_with_the_coupling_eV": 1.31, "valence_top_at": "H", "conduction_bottom_at": "Γ", "valence_spin_splitting_meV": 0, "valence_spin_splitting_coefficient_α_eV_Å": 0, "conduction_spin_splitting_meV": 0, "conduction_spin_splitting_coefficient_α_eV_Å": 0}, "measured": ["Measured on CuGaO2 (phase not stated): optical gap 3.6 eV (direct absorption edge, at F and L points).", "Measured on CuGaO2 (delafossite): optical gap 3.6 eV (direct absorption edge)."], "structure": {"cell": {"a": 2.966, "c": 11.432}, "sites": [["Cu", "2c", "1/3", "2/3", 0.25], ["Ga", "2a", 0, 0, 0], ["O", "4f", "1/3", "2/3", 0.0882]], "relaxed_in": "r²SCAN", "starting_structure": "a calculated one from the Alexandria database"}, "ground_state": {"method": "r²SCAN", "program": "dft", "energy_above_hull_meV_per_atom": 0, "magnetic_order": "none"}, "notes_on_the_results": {"notes": ["Without the coupling, neither edge is a threefold level that lies clear of the other bands, so no split-off energy is given."]}, "run_times": {"this_property": ["r²SCAN+SOC single point with band energies (8 atoms, 128 k-points, with a search for the band edges over many further k-points): 6 s on 16 vCPUs (Intel Xeon)."]}}